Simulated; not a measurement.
{"formula": "BaMoRuP2", "space_group": "I-4m2", "property": "Bader charges", "method": {"name": "r²SCAN, with Bader's analysis of the density", "program": "our DFT code", "known_error": "In our tests on over 100 crystals, our DFT code's and VASP's mean charges of an element differed by 0.01 e in the median, and by about 0.3 e at most, in perchlorates, where our DFT code's match a calculation with all the electrons."}, "notes": ["A Bader charge is not an oxidation state: in a salt it's usually smaller, and in an alloy it also counts how the atoms share the space.", "Our own script averages the atoms' charges, and gives any maximum of the density on a bond between two like atoms of a non-metal or metalloid to those atoms.", "Electrons between the atoms, as in an electride, count as an atom's unless the density has a maximum there.", "The remaining notes are on the crystal's structure and ground state.", "r²SCAN can give a metal moments that are too large, or that the real one lacks, and can choose the wrong order."], "caution": "The crystal's structure or ground state is in some doubt; see the notes after the results.", "values": {"mean_charges_e": {"Ba": 1.32, "Mo": 0.76, "Ru": -0.19, "P": -0.95}, "mean_basin_volumes_Å3": {"Ba": 26.2, "Mo": 15.7, "Ru": 18.1, "P": 21.7}}, "structure": {"cell": {"a": 4.044, "c": 12.646}, "sites": [["Ba", "2a", 0, 0, 0], ["Mo", "2c", 0, 0.5, 0.25], ["Ru", "2d", 0, 0.5, 0.75], ["P", "4e", 0, 0, 0.3489]], "relaxed_in": "r²SCAN", "starting_structure": "a calculated one from the Alexandria database"}, "ground_state": {"method": "r²SCAN", "program": "our DFT code", "energy_above_hull_meV_per_atom": 91, "magnetic_order": "antiferromagnetic", "kind_of_order_is_decided_in_this_method": false}, "notes_on_the_results": {"notes": ["The remaining notes are on the crystal's structure and ground state.", "The magnetic order is undecided, since the lowest states are too close to rank with confidence."]}, "run_times": {"this_property": ["Our DFT code, r²SCAN single point with Bader charges (10 atoms, 432 k-points, spin-polarised): 25 s on 16 vCPUs (AMD EPYC)."]}}